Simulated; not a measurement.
{"formula": "SrZnPF", "space_group": "P4/nmm", "property": "point defect", "of": {"defect": "Zn on Sr's site"}, "method": {"name": "HSE06 supercell at one k-point, with the atoms held where r²SCAN left them after a search in PBEsol, and corrected for its size", "program": "VASP 6.6.1, with our DFT code for the band gap and the permittivities, and pydefect 0.10.1 for the correction"}, "notes": ["Charges from +2 to −2 were calculated, in a supercell of 64 atoms whose images lie 11.4 Å apart. There, at one mean-value k-point, away from Γ, VASP relaxed 16 defect structures with PBEsol, and then, with r²SCAN, the best at each charge that the defect held. A relaxation stops, often at its first step in the second functional, once it is predicted to gain under 4 meV more in the first or 8 meV in the second, and that gain is counted. One that runs out of steps may have up to 50 meV left. The size correction (after Kumagai and Oba) uses a static permittivity of 12.1 to 16.5 by axis.", "An electron that might trap itself beside it wasn't sought. Only the nearest neighbours are listed, so longer bonds may be left out.", "The remaining notes are on the crystal's structure and ground state.", "The gap in r²SCAN is typically 20 to 30% too narrow, by our tests."], "structure": {"origin_choice": 2, "cell": {"a": 4.013, "c": 9.014}, "sites": [["Sr", "2c", 0.25, 0.25, 0.3412], ["Zn", "2a", 0.75, 0.25, 0], ["P", "2c", 0.25, 0.25, 0.8392], ["F", "2b", 0.75, 0.25, 0.5]], "relaxed_in": "r²SCAN", "starting_structure": "a measured one from the Crystallography Open Database"}, "values": {"host_band_gap_eV": 1.71, "stable_charges": [0, -1, -2], "transition_levels": [{"charges": "0/-1", "above_valence_band_eV": 1.08, "below_conduction_band_eV": 0.63}, {"charges": "-1/-2", "above_valence_band_eV": 1.38, "below_conduction_band_eV": 0.33}]}, "ground_state": {"method": "r²SCAN", "program": "our DFT code", "energy_above_hull_meV_per_atom": 0, "magnetic_order": "none"}, "notes_on_the_results": {"notes": ["VASP then ran HSE06 on three of the defect's structures and on the perfect cell, with the atoms held. Those are the states that were stable in r²SCAN or might become so, and the hybrid hasn't tested any other charge. The valence-band top is the perfect cell's highest level, moved by r²SCAN's step from its k-point to the true top, and the gap of 1.7 eV is HSE06's by our DFT code.", "As the Fermi level rises through the gap, the defect's charge goes from 0 to −1, then −2. (0/−1) lies 1.08 eV above the valence-band top and 0.63 eV below the conduction-band bottom. (−1/−2) lies 1.38 eV above the valence-band top and 0.33 eV below the conduction-band bottom. No positive state was found to be stable in the gap.", "Counting from the valence-band top, the study from r²SCAN's energies, in the same gap, has (0/−1) at 1.06 eV; (−1/−2) at 1.39 eV.", "At a charge of 0, it has 4 P at 2.62 to 2.92 Å and 4 Zn at 2.83 to 2.97 Å, where Sr had 4 F at 2.46 Å and 4 P at 3.27 Å (of which 4 F are now 3.31 to 3.49 Å away), and lies 1.1 Å off the site. At a charge of −1, with one unpaired electron and 53% of the atoms' spin on one Zn, it has 4 P at 2.75 to 3.14 Å, 4 F at 2.99 to 3.28 Å and 4 Zn at 3.01 to 3.20 Å, where Sr had 4 F at 2.46 Å and 4 P at 3.27 Å, and lies 0.8 Å off the site. At a charge of −2, it has 4 F at 2.98 Å, 5 P at 3.14 to 4.08 Å and 4 Zn at 3.25 to 3.28 Å, where Sr had 4 F at 2.46 Å and 4 P at 3.27 Å, and lies 0.4 Å off the site."], "on_the_method": {"known_error": "This sort of defect wasn't checked systematically, but donors' levels deeper than 0.1 eV were 0.3 eV from measured ones on average, and anion vacancies' 0.5 eV."}}, "run_times": {"this_property": ["Our DFT code, r²SCAN single point (8 atoms, 64 k-points): 5 s on 4 vCPUs (AMD EPYC).", "Our DFT code, HSE06 single point (8 atoms, 147 k-points): 21 s on 16 vCPUs (AMD EPYC).", "Our DFT code, r²SCAN single point with band energies (8 atoms, 128 k-points, bands at 4 k-points): 7 s on 4 vCPUs (AMD EPYC).", "Our DFT code, r²SCAN DFPT Γ-point phonons, permittivity and Born charges with their ground state (8 atoms, 144 k-points, 1,152-point k-mesh for the density and further k-points of its own for the field's response): 47 s on 16 vCPUs (AMD EPYC).", "pydefect, finite-size charge corrections, 18 runs: 2 to 5 s each on 4 vCPUs, summing to 48 s.", "Its runs, timed or not, include those on the perfect crystal, and the semilocal search for the defect's structures."]}}